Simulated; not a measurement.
{"formula": "Pt5Cu4Zn", "space_group": "P4/mmm", "property": "orbital make-up of the electronic states", "method": {"name": "r²SCAN, with Löwdin's projections of the states", "program": "our DFT code", "known_error": "In our tests on 61 crystals, our DFT code and VASP agreed within 0.05 eV on a centre and 1 point on a share nine times in ten, but another choice of orbitals often changes a share by 10 to 60% of itself, and typically moves a centre by 0.1 eV, or by 0.3 for an early metal's d and 0.7 for a metal's p."}, "notes": ["Our DFT code projects the states on free atoms' orbitals, made orthogonal by Löwdin's method, and our own script averages over energy, so counts and shares are approximate.", "A shell's centre is the mean energy of the middle 80% of its filled states, over all its element's atoms, and its marks are the means around their 10% and 90% points. Its count includes its share of the bonds, so a formally empty shell has one too.", "In our tests against measurement (in arXiv:1505.05245 and arXiv:2007.11150), r²SCAN put the d states of Zn and Cd 1.6 to 3.2 eV too high.", "Energies are from the Fermi level, and states are counted down to −12 eV, or −17 for Zn 3d. A shell may have gaps between its marks, so its centre is a mean and needn't be a level. Weight in a distant band can pull a mark far out, and the centre too.", "Densities of states are of both spins, and are converged to about 5%, except beside narrow peaks and in dips. Those at the Fermi level are averaged over about 0.1 eV, so beside a steep edge they take in its tail.", "The rest of the states lies in shells that aren't named, such as most elements' outer s, or in no orbital, as between the atoms. Most metals' empty p shells aren't projected on, so their neighbours' counts and shares take in part of that weight.", "These states are calculated without spin–orbit coupling, which would split Pt 5d."], "structure": {"cell": {"a": 2.779, "c": 17.612}, "sites": [["Pt", "1a", 0, 0, 0], ["Pt", "2g", 0, 0, 0.1989], ["Pt", "2g", 0, 0, 0.3988], ["Cu", "2h", 0.5, 0.5, 0.0994], ["Cu", "2h", 0.5, 0.5, 0.2981], ["Zn", "1d", 0.5, 0.5, 0.5]], "relaxed_in": "r²SCAN", "starting_structure": "a calculated one from the Alexandria database"}, "values": {"filled_shells": {"Pt 5d": {"electrons_per_atom": 9.2, "centre_eV": -3.0, "lower_mark_eV": -5.4, "upper_mark_eV": -0.6}, "Cu 3d": {"electrons_per_atom": 9.7, "centre_eV": -2.32, "lower_mark_eV": -4.2, "upper_mark_eV": -0.9}, "Zn 3d": {"electrons_per_atom": 10.0, "centre_eV": -7.24, "lower_mark_eV": -7.7, "upper_mark_eV": -6.0}}, "states_at_the_fermi_level_per_eV_per_atom": 0.55, "mean_states_per_eV_per_atom_in_ranges_from_the_fermi_level": {"−1.5 to 0 eV": 1.58, "−0.3 to 0 eV": 1.04, "0 to 0.3 eV": 0.4, "0 to 1.5 eV": 0.28}, "shares_at_the_fermi_level_percent": {"Pt 5d": 53, "Cu 3d": 25, "the rest": 22}, "states_at_the_fermi_level_per_eV_per_atom_of_its_element": {"Pt 5d": 0.57, "Cu 3d": 0.35, "Zn 3d": 0.01}}, "ground_state": {"method": "r²SCAN", "program": "our DFT code", "energy_above_hull_meV_per_atom": 22, "magnetic_order": "none"}, "notes_on_the_results": {"notes": ["Within 1.5 eV of the Fermi level the density of states, per eV and atom and averaged over about 0.1 eV, is highest (2.52) at −1.40 eV. Within 1.5 eV of the Fermi level it is lowest (0.19) at +1.45 eV."]}, "run_times": {"this_property": ["Our DFT code, r²SCAN single point with density of states (10 atoms, 507 k-points, 2,304-point k-mesh for the density of states): 25 s on 16 vCPUs (AMD EPYC)."]}}